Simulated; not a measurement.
{"formula": "BaCuO2", "space_group": "P4/mmm", "property": "plasma frequency and Fermi velocity", "method": {"name": "r²SCAN", "program": "The DFT code and BoltzTraP2 26.3.1", "known_error": "In our tests on 28 metals, its plasma frequencies missed the measured ones by 13% in the median and were mostly too high, most of all in the magnets Fe and FeSn, at 1.7 and 2.6 times the measured."}, "notes": ["BoltzTraP2 interpolated the bands from 405 irreducible k-points. The sums over the Fermi surface are at 300 K, without spin–orbit coupling. The plasma frequency is Drude's, unscreened. All electrons are taken to have one mean free path λ, which isn't calculated. Correlations that make electrons heavier are left out.", "These are the figures of the magnetic order that is given, and can change much with that order.", "The remaining notes are on the crystal's structure and ground state.", "Without a U, r²SCAN can turn an insulating oxide or halide with moments into a metal.", "r²SCAN can give a metal moments that are too large, or that the real one lacks, and can choose the wrong order."], "caution": "Some of these results are doubtful; see the notes after them.", "values": {"plasma_frequency_eV": 0.67, "rms_fermi_velocity_1e5_m_per_s": 1.77, "resistivity_times_mean_free_path_1e-16_ohm_m2": 212, "lowest_plasma_frequency_eV": 0.06, "highest_plasma_frequency_eV": 0.82, "resistivity_times_mean_free_path_along_best_axis_1e-16_ohm_m2": 142, "resistivity_times_mean_free_path_along_worst_axis_1e-16_ohm_m2": null}, "structure": {"cell": {"a": 3.967, "c": 3.83}, "sites": [["Ba", "1a", 0, 0, 0], ["Cu", "1d", 0.5, 0.5, 0.5], ["O", "2e", 0, 0.5, 0.5]], "relaxed_in": "r²SCAN", "starting_structure": "a calculated one from the Alexandria database"}, "ground_state": {"method": "r²SCAN", "program": "dft", "energy_above_hull_meV_per_atom": 66, "magnetic_order": "antiferromagnetic"}, "notes_on_the_results": {"notes": ["The plasma frequency is 0.82 eV in the ab plane and 0.06 along c, with a root mean square of 0.67.", "The resistivity times λ is 142 × 10⁻¹⁶ Ω m² in the ab plane and 16000 along c, with a harmonic mean of 212. A product of over 999 isn't given as a value, since it is only rough, and the k-mesh's noise can make it far too low.", "A plasma frequency under 0.2 eV may be mostly the k-mesh's noise.", "In this method it has few carriers, whose number rests on a slight overlap of the bands, so these figures are only rough.", "The remaining notes are on the crystal's structure and ground state.", "The crystal lies 66 meV per atom above another structure of this formula, one from the Materials Project in space group Cmcm."]}, "run_times": {"this_property": ["r²SCAN single point with band energies, 5 runs (8 atoms, 12×12×12 k-mesh, spin-polarised): from 18 s (bands at 66 k-points) to 73 s (bands at 320 k-points) on 16 vCPUs, summing to 3.2 min.", "BoltzTraP2, band interpolation and Boltzmann transport, 3 runs (8 atoms, 4 bands): from 3 s (66 irreducible k-points) to 3 s (405 irreducible k-points) on 4 vCPUs (AMD EPYC), summing to 9 s.", "Together these used 52 vCPU-minutes."]}}